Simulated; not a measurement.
{"formula": "Bi2W2O9", "space_group": "Pbcn", "property": "second-order optical susceptibility", "method": {"name": "the symmetry of the structure as r²SCAN relaxed it, within 0.03 Å", "program": "dft", "known_error": "It is exact for that structure, but the relaxation can lose a weak distortion, and can't find one that the starting structure's symmetry forbids."}, "notes": ["The values leave out spin–orbit coupling."], "values": {"powder_d_pm_per_V": 0.0, "largest_d_with_pump_and_harmonic_polarised_alike_pm_per_V": 0.0}, "structure": {"cell": {"a": 23.836, "b": 5.436, "c": 5.458}, "sites": [["Bi", "8d", 0.1963, 0.2282, 0.1342], ["W", "8d", 0.0764, 0.2543, 0.6666], ["O", "4c", 0, 0.6911, 0.25], ["O", "8d", 0.0655, 0.0424, 0.4254], ["O", "8d", 0.0879, 0.4694, 0.9937], ["O", "8d", 0.1515, 0.1809, 0.7268], ["O", "8d", 0.2498, 0.012, 0.4141]], "relaxed_in": "r²SCAN", "starting_structure": "a measured one from the Crystallography Open Database"}, "ground_state": {"method": "r²SCAN", "program": "dft", "energy_above_hull_meV_per_atom": 0, "magnetic_order": "none"}, "notes_on_the_results": {"notes": ["It is zero, since the crystal has an inversion centre.", "The remaining notes are on the crystal's structure and ground state.", "The crystal's relaxation began in space group Pna2_1 with 52 atoms in the primitive cell, and ended within 0.03 Å of the higher symmetry of space group Pbcn.", "Without spin–orbit coupling, a wide gap in r²SCAN of an oxide of Bi is typically within about 10% of the measured edge of absorption."]}}